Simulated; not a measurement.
{"material": "amorphous SiO₂/largely crystalline HfO₂ with an oxide layer of Mo, at 3.6×10¹⁴ cations/cm²", "family": "thinner and thicker dipole layers between amorphous silica and largely crystalline hafnia", "design": {"dopant": "Mo", "codopant": null, "share": 50, "cations": 4}, "added_cations_1e14_per_cm2": {"Mo": 3.63}, "method": "Learned potentials made this structure. NEP89 quenched the two films, and PET-MAD relaxed them, and then, with every mass set to 25 u, melted the middle of the stack at 5000 K, held it at 3200 K for 4.5 ps, cooled it to 1400 K in 9 ps and then to 100 K, and relaxed it. r²SCAN at 500 eV (PAW, Γ point, dipole correction) then relaxed it for up to 12 steps, towards 0.12 eV/Å. Atoms tagged 0 stayed where the potentials put them, and those tagged 2 moved as one body. The undoped stacks' and crystalline oxides' values were calculated beforehand in the DFT code, with the same PAW files. A threshold shift is the vacuum step of a blank, which is the same stack with a layer of HfO₂, less this stack's. The blank's layer has as many cations as this one. What HSE06 adds to the blank is taken from a blank with eight. No cell was tested for whether bonds still join the silica to the hafnia.", "check_against_measurements": "At this dose the method failed its check. With La, Al and Y, mean shifts from the blank were 0.165 V off, where predicting no shift gives 0.166, though the three came out in the measured order. From the stack with no layer, which wasn't the check's zero, they were 0.05 V off. The measured values were interpolated or scaled from other doses, and the other elements and quantities are unchecked at this one. No measured shift was compared for Mo.", "limits": "There is no silicon channel, gate metal or fixed charge, and the layer was put at the interface by hand. The potentials have no explicit long-range electrostatics. PET-MAD's energies favour large dipoles more than r²SCAN's do, so it probably exaggerates differences between layers. The slab's free faces can set its gap. The melt's height is fixed by an assumed volume for each oxide, which the added thickness mostly repeats.", "note": "This is one small glass. Its step scatters from glass to glass by 0.6 to 1.2 V, depending on the layer, so only the mean of many is a prediction. A state's shares are as the DFT code divides it among the atoms, and another division would give other shares.", "zero_of_the_shifts": "The blank only adds HfO₂ to HfO₂, which should shift nothing, yet its vacuum step lies 0.21 ± 0.05 V from that of the stack with no layer, for an unknown cause. So the zero of these shifts is unsure by about that much, and those from the blank were mostly more negative than the measured ones. This layer's mean shift is negative from the blank and positive from the stack with no layer, so the calculation doesn't show which way it moves a threshold.", "r2SCAN": {"vacuum_step_hafnia_less_silica_eV": -0.569, "slab_gap_eV": 2.104, "highest_filled_state_shares": {"O": 0.96, "Si": 0.0, "Hf": 0.04, "Mo": 0.0}, "lowest_empty_state_shares": {"O": 0.36, "Si": 0.0, "Hf": 0.04, "Mo": 0.59}, "threshold_shift_V": -0.744, "largest_force_left_eV_per_angstrom": 0.115, "dopants": {"Mo": {"effective_coordination_number": 4.94, "oxygen_bond_angstrom": 1.857, "share_of_its_oxygens_on_Si": 0.18, "share_of_its_oxygens_on_Hf": 0.73}}, "Si_O_Si_bridges": 43, "oxygens_on_one_Si": 10, "O_O_bonds": 0}, "structure_from_the_learned_potentials": {"cell_angstrom": [10.5, 10.5, 28.0], "elements": "O Si O Si O O O Si Si Si Si O O O O O O O Si O O O O O O O O Si Si O O O Si Si Si Si O O O O O Si O Si Si O O Si O O O Si Si Si O O Si O O O O O O O O O O Si Si O O Si O O O O Hf O Hf O Hf O O O O O O O Hf O O O O Hf O Hf Hf Hf Hf Hf O O O O O O O O Hf Hf O O O O O O O O Hf Hf O O Hf O Hf O O Hf O Hf O Hf O O Hf O Hf O Hf Hf O Hf O O O O O O O O Mo O O O O Mo O Mo Mo O", "tags": "1110001101110111100011001101110100101100111100011110000000010000010000011221121111111212211212212211222212111121112221121222222221121121221211221111111111111111", "positions_angstrom": [[8.506, 5.304, 11.798], [3.747, 2.608, 13.045], [7.015, 1.861, 10.269], [8.991, 2.382, 6.143], [5.299, 9.043, 7.042], [9.316, 6.219, 5.057], [0.375, 0.935, 17.565], [10.297, 10.292, 10.145], [4.609, 7.704, 7.625], [1.779, 3.265, 10.882], [6.383, 2.196, 11.786], [3.248, 1.393, 14.038], [9.418, 9.768, 7.404], [9.638, 7.87, 13.54], [7.204, 5.153, 9.515], [3.408, 6.881, 11.246], [4.305, 5.22, 9.354], [3.86, 3.095, 7.93], [1.38, 1.75, 6.502], [6.755, 5.609, 5.049], [2.546, 3.439, 12.291], [4.76, 7.743, 9.233], [10.026, 8.776, 5.056], [5.055, 3.831, 5.79], [6.456, 3.817, 11.798], [9.201, 0.802, 9.462], [8.08, 2.36, 7.497], [4.665, 6.494, 10.258], [9.988, 5.148, 11.117], [0.418, 6.055, 12.108], [10.437, 7.407, 7.255], [1.364, 10.256, 9.721], [5.292, 5.45, 5.723], [2.692, 6.386, 6.074], [2.519, 0.785, 9.202], [8.342, 5.941, 8.683], [5.904, 6.312, 11.287], [9.732, 5.656, 9.573], [0.071, 2.704, 6.415], [8.96, 0.892, 5.438], [2.026, 4.239, 9.602], [2.275, 1.147, 15.333], [0.185, 3.647, 11.136], [0.509, 6.923, 13.48], [9.948, 10.167, 5.906], [8.339, 5.241, 7.242], [8.464, 3.611, 5.224], [7.739, 1.36, 8.863], [0.854, 6.258, 14.861], [7.868, 2.326, 19.093], [4.774, 1.942, 11.956], [4.161, 2.634, 6.408], [5.199, 0.071, 7.557], [8.218, 5.172, 5.623], [0.951, 0.298, 5.904], [2.693, 2.35, 5.736], [10.4, 7.28, 5.624], [2.547, 5.174, 7.167], [3.906, 0.121, 8.535], [9.984, 8.745, 9.768], [8.208, 7.57, 8.523], [5.4, 6.366, 7.09], [3.919, 6.022, 5.04], [6.625, 0.3, 8.265], [1.715, 1.569, 8.065], [2.452, 1.846, 10.429], [4.995, 1.237, 6.431], [9.597, 8.398, 8.254], [3.162, 4.442, 8.495], [3.12, 7.67, 6.968], [1.366, 6.71, 5.222], [7.032, 5.133, 11.138], [0.549, 4.682, 17.382], [1.799, 9.758, 22.956], [1.8, 6.26, 22.96], [10.479, 2.838, 19.18], [1.557, 9.7, 17.394], [1.798, 2.757, 22.957], [4.711, 4.73, 15.595], [7.994, 4.411, 17.622], [4.089, 0.984, 18.819], [0.102, 6.395, 19.335], [3.344, 8.515, 16.883], [5.783, 7.976, 17.537], [8.176, 6.468, 19.278], [4.204, 4.51, 20.947], [2.97, 6.334, 18.506], [9.454, 4.515, 20.946], [2.95, 8.008, 22.532], [0.651, 7.876, 17.328], [5.291, 9.834, 19.371], [9.458, 8.008, 20.947], [8.075, 1.311, 16.931], [2.946, 1.008, 22.529], [6.725, 1.01, 21.143], [1.834, 6.208, 16.698], [0.364, 9.758, 21.427], [5.615, 6.259, 21.431], [1.426, 2.793, 17.489], [4.203, 8.159, 18.823], [9.451, 1.014, 20.944], [1.479, 4.51, 21.142], [9.49, 9.762, 22.895], [9.488, 2.762, 22.896], [5.382, 2.802, 19.293], [9.492, 6.26, 22.902], [8.749, 10.442, 14.512], [2.948, 1.134, 16.92], [4.958, 8.087, 15.698], [3.957, 4.551, 18.842], [6.729, 4.511, 21.141], [0.149, 9.55, 19.197], [3.459, 9.748, 11.567], [2.842, 2.773, 18.994], [4.2, 1.009, 20.946], [7.051, 6.259, 22.96], [4.241, 9.76, 22.904], [1.617, 10.177, 15.367], [9.567, 4.675, 18.844], [8.196, 1.01, 22.528], [3.542, 6.375, 15.486], [4.241, 6.257, 22.9], [8.2, 8.009, 22.531], [1.484, 8.009, 21.141], [2.947, 4.507, 22.531], [7.048, 2.762, 22.958], [6.731, 8.008, 21.142], [5.611, 2.761, 21.43], [7.05, 9.758, 22.957], [9.262, 0.803, 18.722], [2.834, 9.843, 18.961], [5.612, 9.758, 21.432], [5.536, 4.446, 17.503], [5.404, 6.218, 19.311], [0.361, 2.76, 21.427], [5.599, 1.228, 17.45], [8.198, 4.51, 22.53], [1.475, 1.009, 21.14], [6.966, 0.978, 15.113], [0.363, 6.26, 21.431], [3.057, 4.276, 16.863], [6.83, 6.2, 17.735], [4.206, 8.015, 20.95], [4.238, 2.759, 22.899], [7.558, 9.195, 12.326], [8.314, 9.39, 18.767], [7.058, 1.52, 13.102], [8.644, 7.379, 17.134], [5.876, 9.877, 15.291], [6.453, 2.887, 15.775], [3.265, 8.305, 12.399], [4.452, 3.733, 13.955], [6.094, 6.271, 15.683], [1.594, 8.137, 13.086], [4.524, 8.214, 13.591], [9.395, 7.913, 18.66], [10.115, 10.377, 11.791], [9.027, 9.515, 13.047], [6.713, 2.654, 17.721], [1.325, 2.438, 15.506]]}, "structure_after_r2SCAN": {"cell_angstrom": [10.5, 10.5, 28.0], "elements": "O Si O Si O O O Si Si Si Si O O O O O O O Si O O O O O O O O Si Si O O O Si Si Si Si O O O O O Si O Si Si O O Si O O O Si Si Si O O Si O O O O O O O O O O Si Si O O Si O O O O Hf O Hf O Hf O O O O O O O Hf O O O O Hf O Hf Hf Hf Hf Hf O O O O O O O O Hf Hf O O O O O O O O Hf Hf O O Hf O Hf O O Hf O Hf O Hf O O Hf O Hf O Hf Hf O Hf O O O O O O O O Mo O O O O Mo O Mo Mo O", "tags": "1110001101110111100011001101110100101100111100011110000000010000010000011221121111111212211212212211222212111121112221121222222221121121221211221111111111111111", "positions_angstrom": [[8.55, 5.597, 11.754], [3.83, 2.778, 12.684], [7.083, 2.034, 10.121], [8.991, 2.382, 6.143], [5.299, 9.043, 7.042], [9.316, 6.219, 5.057], [0.649, 1.332, 17.084], [10.277, 10.317, 10.075], [4.609, 7.704, 7.625], [1.681, 3.322, 10.8], [6.438, 2.336, 11.594], [3.353, 1.469, 13.528], [9.418, 9.768, 7.404], [9.634, 8.032, 13.331], [7.172, 5.246, 9.533], [3.372, 7.048, 11.183], [4.241, 5.218, 9.427], [3.86, 3.095, 7.93], [1.38, 1.75, 6.502], [6.755, 5.609, 5.049], [2.624, 3.678, 12.053], [4.809, 7.727, 9.222], [10.026, 8.776, 5.056], [5.055, 3.831, 5.79], [6.685, 3.914, 11.825], [9.196, 0.818, 9.39], [8.08, 2.36, 7.497], [4.635, 6.518, 10.279], [10.006, 5.286, 11.067], [0.507, 6.272, 11.88], [10.437, 7.407, 7.255], [1.308, 10.187, 9.57], [5.292, 5.45, 5.723], [2.692, 6.386, 6.074], [2.497, 0.754, 9.225], [8.342, 5.941, 8.683], [5.845, 6.343, 11.344], [9.748, 5.649, 9.494], [0.071, 2.704, 6.415], [8.96, 0.892, 5.438], [1.92, 4.201, 9.465], [2.424, 1.385, 14.864], [0.133, 3.765, 11.165], [0.573, 7.244, 13.176], [9.948, 10.167, 5.906], [8.339, 5.241, 7.242], [8.464, 3.611, 5.224], [7.75, 1.372, 8.801], [1.093, 6.645, 14.522], [8.352, 2.961, 18.589], [4.818, 2.203, 11.517], [4.161, 2.634, 6.408], [5.199, 0.071, 7.557], [8.218, 5.172, 5.623], [0.951, 0.298, 5.904], [2.693, 2.35, 5.736], [10.4, 7.28, 5.624], [2.547, 5.174, 7.167], [3.906, 0.121, 8.535], [9.923, 8.756, 9.785], [8.208, 7.57, 8.523], [5.4, 6.366, 7.09], [3.919, 6.022, 5.04], [6.625, 0.3, 8.265], [1.715, 1.569, 8.065], [2.221, 1.819, 10.458], [4.995, 1.237, 6.431], [9.597, 8.398, 8.254], [3.162, 4.442, 8.495], [3.12, 7.67, 6.968], [1.366, 6.71, 5.222], [7.078, 5.278, 11.157], [0.862, 5.042, 16.88], [2.16, 10.138, 22.408], [2.161, 6.64, 22.412], [10.904, 3.236, 18.687], [1.784, 10.054, 16.954], [2.158, 3.137, 22.409], [5.04, 5.008, 15.096], [8.288, 4.833, 17.003], [4.456, 1.32, 18.227], [0.418, 6.732, 18.806], [3.415, 8.632, 16.371], [5.962, 8.311, 16.984], [8.516, 6.808, 18.713], [4.565, 4.89, 20.399], [3.271, 6.662, 18.088], [9.814, 4.895, 20.398], [3.31, 8.388, 21.984], [0.816, 8.241, 16.903], [5.639, 10.207, 18.791], [9.818, 8.387, 20.399], [8.293, 1.679, 16.574], [3.307, 1.388, 21.981], [7.085, 1.39, 20.595], [2.206, 6.591, 16.235], [0.724, 10.138, 20.879], [5.975, 6.639, 20.883], [1.754, 3.176, 16.987], [4.471, 8.507, 18.322], [9.811, 1.394, 20.396], [1.84, 4.89, 20.594], [9.851, 10.142, 22.347], [9.849, 3.142, 22.348], [5.815, 3.152, 18.724], [9.852, 6.639, 22.354], [8.703, 10.584, 14.379], [3.194, 1.359, 16.385], [5.106, 8.324, 15.164], [4.285, 4.925, 18.339], [7.089, 4.891, 20.593], [0.49, 9.954, 18.699], [3.44, 9.98, 10.967], [3.243, 3.102, 18.431], [4.561, 1.389, 20.398], [7.412, 6.639, 22.412], [4.602, 10.14, 22.356], [1.676, 10.463, 14.928], [9.868, 5.025, 18.309], [8.556, 1.39, 21.98], [3.811, 6.619, 14.871], [4.602, 6.637, 22.352], [8.561, 8.389, 21.983], [1.844, 8.389, 20.593], [3.307, 4.887, 21.983], [7.408, 3.141, 22.41], [7.092, 8.388, 20.594], [5.971, 3.141, 20.882], [7.41, 10.138, 22.409], [9.569, 1.204, 18.252], [3.187, 10.186, 18.408], [5.972, 10.138, 20.884], [5.842, 4.867, 17.005], [5.75, 6.602, 18.787], [0.722, 3.14, 20.88], [5.84, 1.745, 16.762], [8.559, 4.89, 21.982], [1.836, 1.389, 20.592], [6.977, 1.259, 14.915], [0.724, 6.64, 20.883], [3.367, 4.662, 16.375], [7.143, 6.642, 17.18], [4.567, 8.395, 20.402], [4.598, 3.139, 22.351], [7.52, 9.35, 12.148], [8.668, 9.802, 18.284], [7.018, 1.573, 12.881], [8.834, 7.85, 16.6], [5.894, 10.15, 14.925], [6.851, 3.369, 15.302], [3.211, 8.674, 12.014], [4.606, 3.788, 13.653], [6.359, 6.628, 15.108], [1.53, 8.527, 12.676], [4.499, 8.76, 13.155], [9.711, 8.287, 18.12], [10.115, 10.534, 11.701], [8.973, 9.684, 12.904], [7.113, 3.166, 17.24], [1.604, 2.762, 15.014]]}, "run_times": ["melt and quench of 2 cells with the learned potential PET-MAD, 64 runs (160 atoms): 2,015 to 5,347 s each on 4 vCPUs (AMD EPYC, Intel Xeon).", "r²SCAN relaxation, 128 runs (160 atoms): 120 to 696 s each on 16 vCPUs (AMD EPYC, Intel Xeon).", "HSE06 single point, 4 runs (160 atoms): 704 to 788 s each on 16 vCPUs (AMD EPYC, Intel Xeon)."]}